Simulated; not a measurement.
{"formula": "TiCoZn", "space_group": "Cmcm", "property": "plasma frequency and Fermi velocity", "method": {"name": "r²SCAN", "program": "The DFT code and BoltzTraP2 26.3.1", "known_error": "In our tests on 28 metals, its plasma frequencies missed the measured ones by 13% in the median and were mostly too high, most of all in the magnets Fe and FeSn, at 1.7 and 2.6 times the measured."}, "notes": ["BoltzTraP2 interpolated the bands from 539 irreducible k-points. The sums over the Fermi surface are at 300 K, without spin–orbit coupling. The plasma frequency is Drude's, unscreened. All electrons are taken to have one mean free path λ, which isn't calculated. Correlations that make electrons heavier are left out.", "These are the figures of the magnetic order that is given, and can change much with that order.", "The remaining notes are on the crystal's structure and ground state.", "r²SCAN puts the magnetic metals Cr, Fe and Co too low in energy beside many of their compounds, so one that has been made can seem unstable, most of all where that element is among its competing phases."], "caution": "The crystal's structure or ground state is in some doubt; see the notes after the results.", "structure": {"cell": {"a": 3.975, "b": 8.181, "c": 4.91}, "sites": [["Ti", "4c", 0, 0.2954, 0.25], ["Co", "4c", 0, 0.6063, 0.25], ["Zn", "4a", 0, 0, 0]], "relaxed_in": "r²SCAN", "starting_structure": "a calculated one from the Alexandria database"}, "values": {"plasma_frequency_eV": 3.58, "rms_fermi_velocity_1e5_m_per_s": 3.52, "resistivity_times_mean_free_path_1e-16_ohm_m2": 14.5, "lowest_plasma_frequency_eV": 2.55, "highest_plasma_frequency_eV": 4.18, "resistivity_times_mean_free_path_along_best_axis_1e-16_ohm_m2": 11.2, "resistivity_times_mean_free_path_along_worst_axis_1e-16_ohm_m2": 28.1}, "ground_state": {"method": "r²SCAN", "program": "dft", "energy_above_hull_meV_per_atom": 78, "magnetic_order": "antiferromagnetic", "kind_of_order_is_decided_in_this_method": false}, "notes_on_the_results": {"notes": ["The plasma frequency is 4.18 eV along a, 3.81 along c and 2.55 along b, with a root mean square of 3.58. On their own k-mesh, these sums have 0.53 states per eV and atom at the Fermi level.", "The resistivity times λ is 11.2 × 10⁻¹⁶ Ω m² along a, 12.3 along c and 28.1 along b, with a harmonic mean of 14.5.", "The remaining notes are on the crystal's structure and ground state.", "The magnetic order is undecided, since the lowest states are too close to rank with confidence. DFT often gives a metal weak moments that the real one lacks, so this one's may not be real."]}, "run_times": {"this_property": ["r²SCAN single point with band energies, 5 runs (12 atoms, 540 k-points, spin-polarised): from 22 s (bands at 92 k-points) to 47 s (bands at 320 k-points) on 16 vCPUs (AMD EPYC), summing to 3.0 min.", "BoltzTraP2, band interpolation and Boltzmann transport, 3 runs (12 atoms, 16 bands): from 5 s (92 irreducible k-points) to 7 s (539 irreducible k-points) on 4 vCPUs (AMD EPYC), summing to 19 s.", "Together these used 48 vCPU-minutes."]}}